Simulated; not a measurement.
{"formula": "ZrMnRh2", "space_group": "P4/mmm", "property": "surface energy and work function", "of": {"face": "(0 0 1)", "termination": "half a plane of Rh, with ZrMn at 1.70 Å beneath it as cut"}, "method": {"name": "r²SCAN on a slab", "program": "dft", "known_error": "In our r²SCAN tests on four faces of Fe and Ni, work functions were 0.25 to 1.0 eV too low, and Fe's mean surface energy matched measurement; other magnets' are untested."}, "notes": ["The slab was started in the crystal's magnetic order, and no other was tried at the face.", "The surface stress is rough: in our test on one face of a metal, it went from 0.8 to 1.9 N/m with the mesh and the thickness.", "The moments are sizes, for each element's outermost atoms, however deep those lie. Each is within a sphere whose radius is about 0.4 of its atom's shortest bond, so a change in that bond at the face changes the value by that alone.", "The cut leaves half of one plane on each side, and a face that ends in a whole plane can have very different values.", "The cut breaks 21.6 Mn–Rh (2.74 Å), 21.6 Zr–Rh (2.74 Å), 10.8 Rh–Rh (3.04 Å) and 5.4 Zr–Zr (3.40 Å) bonds per nm², for the two new faces together.", "The slab is bare and stoichiometric. A learned potential (PET-OMat) chose its cut and starting positions, from which r²SCAN relaxed it. A reconstruction may have been missed, and no other thickness was tried.", "The remaining notes are on the crystal's structure and ground state.", "r²SCAN can give a metal moments that are too large, or that the real one lacks, and can choose the wrong order."], "structure": {"cell": {"a": 4.306, "c": 3.405}, "sites": [["Zr", "1a", 0, 0, 0], ["Mn", "1c", 0.5, 0.5, 0], ["Rh", "2e", 0, 0.5, 0.5]], "relaxed_in": "r²SCAN", "starting_structure": "a calculated one from the Open Quantum Materials Database", "slab": {"atoms": 24, "thickness_A": 10.2, "surface_cell": {"a": 6.09, "b": 6.09, "gamma": 90.0}}}, "values": {"surface_energy_J_per_m2": 2.32, "work_function_eV": 4.1, "tensile_surface_stress_averaged_over_directions_N_per_m": 0.0, "outer_atoms_move_out_from_slab_middle_A": {"Rh": -0.36}, "moment_within_spheres_of_topmost_atoms_μB": {"Rh": 0.47, "Mn": 3.98}, "their_moment_within_spheres_in_the_crystal_μB": {"Rh": 0.37, "Mn": 4.08}}, "ground_state": {"method": "r²SCAN", "program": "dft", "energy_above_hull_meV_per_atom": 0, "magnetic_order": "ferromagnetic"}, "notes_on_the_results": {"notes": ["Another cut of this face gives 2.51 J/m², as the mean of its two sides.", "Another cut of this face gives 2.4 J/m²."]}, "run_times": {"this_property": ["The learned potential PET-OMat, first guess at the structure, which DFT may not use (4 atoms): 8 s on 4 vCPUs (AMD EPYC).", "The learned potential PET-OMat, screening and relaxations of candidate slabs, 3 runs (at most 96 atoms): from 35 s (1 face) to 2.4 min (13 faces) on 16 vCPUs (AMD EPYC), summing to 3.7 min.", "r²SCAN relaxation in a fixed cell, 5 runs (spin-polarised, cell with vacuum, 5 steps): from 46 s (12 atoms, 99 k-points) to 2.3 min (24 atoms, 45 k-points) on 16 vCPUs (Intel Xeon), summing to 6.8 min.", "r²SCAN single point, 7 runs (spin-polarised): from 16 s (8 atoms, 1,820 k-points) to 1.7 min (24 atoms, 91 k-points, cell with vacuum) on 16 vCPUs, summing to 6.2 min.", "r²SCAN single point, 3 runs (4 atoms, spin-polarised): from 34 s (3,380 k-points) to 77 s (2,900 k-points) on 4 vCPUs (Intel Xeon), summing to 2.8 min.", "Together these used 4.6 vCPU-hours.", "These runs were for 5 cuts of its faces together."]}}